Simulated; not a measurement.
{"formula": "Mn2Co3Al", "space_group": "Cmmm", "property": "vacancy", "of": {"defect": "Co vacancy", "site": ["Co", "2c", 0.5, 0, 0.5], "charge": 0}, "method": {"name": "r²SCAN supercell, relaxed in a fixed cell", "program": "dft", "known_error": "In 25 pure metals the vacancy's energy was 0.3 eV from the measured one on average and up to 1.1 eV off; no alloy or metallic compound was checked, and of magnetic compounds only two oxides, whose O vacancies were 0.3 and 0.9 eV too high."}, "notes": ["It is in a ferromagnetic supercell of 72 atoms that repeats every 10.2 Å.", "In the compound the chemical potential of Co is at most its element's, and wherever it is lower, the vacancy costs less by as much.", "An element's sites are numbered in the order in which the structure lists them.", "The remaining notes are on the crystal's structure and ground state.", "r²SCAN puts the magnetic metals Cr, Fe and Co too low in energy beside many of their compounds, so one that has been made can seem unstable, most of all where that element is among its competing phases.", "r²SCAN can give a metal moments that are too large, or that the real one lacks, and can choose the wrong order."], "structure": {"cell": {"a": 3.992, "b": 11.992, "c": 2.856}, "sites": [["Mn", "4i", 0, 0.3348, 0], ["Co", "2c", 0.5, 0, 0.5], ["Co", "4j", 0, 0.1685, 0.5], ["Al", "2a", 0, 0, 0]], "relaxed_in": "r²SCAN", "starting_structure": "a calculated one from the Alexandria database"}, "values": {"formation_energy_with_its_atom_put_in_its_element_eV": 1.76, "the_same_with_no_atom_moved_eV": 1.83, "element_as": "ferromagnetic fcc Co (space group Fm-3m, lower in r²SCAN than its usual form)", "change_of_net_moment_muB": 3.3}, "ground_state": {"method": "r²SCAN", "program": "dft", "energy_above_hull_meV_per_atom": 36, "magnetic_order": "ferromagnetic"}, "notes_on_the_results": {"notes": ["Of the sites that DFT relaxed, the cheapest is Co1.", "Relaxing moves the nearest atoms: 4 Mn by 0.01 Å inwards; 4 Al by 0.02 Å outwards; 6 Co by 0.02 Å outwards on average.", "A learned potential (PET-OMat) gave DFT its first guesses, and found no other low minimum by pushing the atoms around this vacancy. Also relaxed: Co2, 0.54 eV higher (its largest move is Mn's 0.06 Å). That comparison is only on the relaxation's coarser k-points."]}, "run_times": {"this_property": ["The learned potential PET-OMat, relaxations of a supercell with a vacancy (71 atoms, 2 defect positions): 37 s on 16 vCPUs (AMD EPYC).", "r²SCAN relaxation in a fixed cell, 2 runs (71 atoms, 3×3×3 k-mesh, spin-polarised, 6 steps): 6 to 9 s each on one H100 GPU.", "r²SCAN relaxation in a fixed cell (72 atoms, 3×3×3 k-mesh, spin-polarised, 4 steps): 1.7 min on 16 vCPUs (AMD EPYC).", "r²SCAN single point, 2 runs (spin-polarised): 12 s (6 atoms, 2,304 k-points) and 3.7 min (71 atoms, 192 k-points) on 16 vCPUs.", "r²SCAN single point, 3 runs (spin-polarised): from 14 s (6 atoms, 324 k-points) to 6.9 min (71 atoms, 3×3×3 k-mesh) on 4 vCPUs (Intel Xeon), summing to 10 min.", "Together these used 2.4 vCPU-hours and 15 s of an H100.", "Its runs, timed or not, include those on the perfect crystal, but not any shared ones behind its element's energy."]}}